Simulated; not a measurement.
{"material": "amorphous Pd₈₀Si₂₀", "nominal_atomic_percent": {"Pd": 80.0, "Si": 20.0}, "how_its_cells_were_made": "The learned potential PET-MAD-S 1.6 cooled 6 melts of about 100 atoms (starting temperature 1700 to 2000 K) at 19 to 22 K/ps, with its pressure corrected to DFT's, to 45% of their starting temperature, and then to 300 K in a few ps. VASP, in r²SCAN at one k-point, without spin, then relaxed each glass's atoms and volume at 0 K. So fast a quench leaves more disorder than a real glass has, and the composition may really crystallise or unmix.", "cell": "Number 2 of 6. One cell's values scatter about the glass's.", "atoms_in_the_cell": {"Pd": 80, "Si": 20}, "structure": {"method": "A learned potential's quench, relaxed in r²SCAN by VASP.", "cubic_cell_side_angstrom": 11.394, "positions_angstrom": {"Pd": [[4.93, 2.41, 9.28], [4.06, 0.23, 1.61], [3.35, 0.56, 4.34], [6.96, 5.98, 4.04], [1.72, 8.55, 9.89], [10.87, 9.79, 10.79], [5.44, 4.27, 2.68], [3.45, 5.51, 1.17], [0.7, 5.21, 5.7], [2.81, 4.14, 10.05], [11.02, 3.64, 3.54], [1.43, 5.73, 3.16], [11.14, 10.72, 5.09], [4.12, 6.57, 3.62], [11.33, 4.42, 8.33], [5.96, 9.69, 1.5], [11.0, 7.99, 4.12], [6.68, 4.76, 9.42], [11.29, 10.19, 8.09], [6.12, 0.3, 10.99], [4.24, 8.2, 8.13], [3.57, 9.14, 5.54], [0.87, 4.84, 0.58], [5.89, 6.94, 1.37], [7.2, 2.82, 11.08], [6.04, 8.51, 3.96], [7.82, 5.04, 1.58], [4.19, 9.62, 10.59], [6.82, 7.23, 8.5], [1.99, 11.24, 9.53], [8.89, 3.27, 8.56], [3.91, 2.05, 6.7], [9.37, 1.07, 3.04], [8.17, 7.87, 5.82], [0.94, 7.72, 1.2], [4.44, 2.81, 0.55], [8.2, 1.36, 5.68], [1.07, 8.19, 6.56], [10.62, 1.3, 7.23], [10.89, 1.13, 9.94], [9.27, 8.43, 8.83], [6.68, 1.51, 2.1], [10.23, 6.55, 7.09], [9.66, 4.34, 10.93], [7.81, 5.31, 6.72], [8.36, 7.94, 2.48], [8.21, 9.46, 0.04], [6.52, 3.05, 7.16], [2.24, 3.2, 2.43], [3.08, 6.42, 6.08], [8.58, 10.05, 4.36], [8.17, 3.47, 3.83], [7.45, 1.05, 8.73], [1.94, 6.24, 8.44], [8.18, 6.78, 10.95], [9.56, 5.78, 4.52], [4.49, 4.82, 7.74], [8.89, 0.65, 0.33], [1.84, 10.37, 0.74], [1.92, 1.78, 0.1], [0.83, 0.94, 3.03], [10.29, 5.96, 1.99], [4.44, 11.16, 8.21], [6.12, 9.75, 6.46], [1.38, 2.44, 5.47], [5.78, 2.41, 4.68], [10.42, 9.92, 2.17], [8.68, 10.54, 7.08], [1.64, 2.26, 8.34], [10.98, 6.7, 10.17], [3.55, 8.37, 1.62], [6.08, 11.19, 4.12], [10.9, 2.55, 1.12], [5.6, 6.99, 6.14], [9.87, 3.63, 6.06], [6.77, 9.83, 9.09], [1.94, 0.01, 6.6], [1.76, 9.71, 3.4], [4.57, 6.47, 10.2], [3.46, 4.07, 4.78]], "Si": [[5.63, 4.7, 5.52], [8.94, 5.7, 8.91], [7.91, 10.68, 2.24], [0.48, 3.3, 10.27], [2.28, 4.16, 7.1], [8.61, 2.89, 1.57], [2.17, 6.45, 10.82], [10.63, 1.68, 4.92], [3.9, 0.73, 10.54], [9.07, 10.83, 9.44], [1.98, 7.6, 4.34], [2.47, 9.61, 7.87], [10.01, 7.91, 0.71], [10.19, 8.87, 6.34], [11.36, 0.28, 0.87], [6.14, 8.24, 10.71], [5.74, 4.79, 0.23], [4.18, 9.88, 3.32], [6.01, 0.71, 6.59], [4.26, 2.2, 2.91]]}}, "density": {"method": "The volume that VASP's r²SCAN gave after the learned potential's quench.", "known_error": "Against 31 measured amorphous metals it was 3% high on average, and its root-mean-square error in a change was 9%.", "g_per_cm3": 10.2}, "resistivity": {"method": "Calculated by the Kubo–Greenwood formula, in r²SCAN without spin, by our plane-wave PAW DFT code, at 500 eV on a shifted 3×3×3 mesh. The formula's delta function is broadened to a half-width of 0.1 eV at 1/e of its height. The conductivity is averaged over the axes. The structure is VASP's relaxed one, with no thermal motion, so the temperature enters only by the Fermi function. Spin–orbit coupling, localisation beyond the cell, and a real sample's impurities, voids and surfaces are left out.", "known_error": "It narrowly missed our bar on 93 measured amorphous metals with under 40% of Mn, Fe and Co. It was about 10% low on average, and the root-mean-square error of the logarithm was 26% (32% among films), against 53% for one constant. By a split made afterwards, the 71 that are based on transition metals give 21% against 28%, with 83% of clearly different pairs in the right order, where our bar is 85%. All ten that measure over 300 µΩ cm came out at 0.4 to 0.7 of that. Only one of the 93 held nitrogen, and none was a boride or phosphide of an early transition metal.", "cautions": ["Some of these results are doubtful; see the notes after them."], "at_300_k_microohm_cm": 100.0, "at_other_broadenings_microohm_cm": {"0.05 eV": 114.0, "0.2 eV": 99.3, "0.4 eV": 125.0}, "notes_on_the_results": {"cautions": ["In this cell, the program found no broadening at which the conductivity is level at 300 K.", "Among the checked alloys that were calculated at 100 to 200 µΩ cm, one constant did as well as this method (22%), so a small difference from another such alloy may not be real."]}}, "density_of_states": {"method": "Our sums over the same levels, in r²SCAN without spin, by our plane-wave PAW DFT code, each broadened by exp(−x²/s²) with s = 0.15 eV, and counting both spins.", "known_error": "It wasn't checked against measurements. A measured Sommerfeld coefficient is larger than the bare one, by the electrons' coupling to vibrations and spins.", "at_the_fermi_level_per_ev_and_atom": 0.41}, "run_times": ["r²SCAN ground state and Kubo–Greenwood sums in our DFT code (100 atoms): 233 s on 16 vCPUs (AMD EPYC)."]}